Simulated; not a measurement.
{"material": "VSn₂ on 4H-SiC(000-1)", "family": "contacts to silicon carbide", "design": {"semiconductor": "4H-SiC", "face": "(000-1)", "contact": "VSn2"}, "name": "VSn₂ on 4H-SiC(000-1)", "semiconductor": "4H-SiC", "semiconductor_face": "(000-1)", "contact": "VSn2", "contact_structure": "relaxed from COD 1528218", "contact_space_group": "Fddd", "spin": "none, so any magnetic order is left out", "terminating_element": null, "segregated_element": null, "method": "Periodic cells of alternating semiconductor and contact, each with two interfaces and its own orientation of the contact, which takes the strain. The learned potential PET-MAD chose each cell's endings and arrangement. Our DFT code then relaxed all but the semiconductor's middle in r²SCAN (PAW, 480 eV). A barrier joins r²SCAN's Fermi level to the bulk's HSE06 band edges through the electrostatic potential in that middle, with spin–orbit coupling in the valence edge. It is the named face's, and the interface energy is the mean of that face's and the opposite one's. The interface energy is against the bulk semiconductor and the strained contact, whose strain energy is the learned potential's, at the chemical potentials given, which are in the middle of any range that is left free, and against the pure element for any added atoms. That with no reservoir has each cell at the potentials that favour it least, of those that the two crystals allow. A relaxation has settled once its forces are under 0.12 eV/Å and the next step promises under 0.03 eV, or once they are under 0.35 eV/Å and two steps have gained under 0.03 eV.", "check_against_measurements": {"summary": "This method failed its comparison with measurements on such contacts. Against 8 published barriers of cleanly laid or reacted contacts on bare 6H-SiC, it was 0.39 eV off (root mean square), and 0.18 eV too high on average. Seven more, on oxygen-covered 3C-SiC, were 0.71 eV too low. Over all 15, the difference between two contacts was 0.51 eV off, which is worse than the 0.41 eV of predicting none, and had the right sign in only 12 of 23 pairs that differ by 0.2 eV or more. Most compounds, and interface energies, are unchecked. The calculated gaps are 0.11 to 0.14 eV under the measured ones in Hara's thesis (Kyoto University). So these values are this method's, and aren't known to be a real contact's.", "properties": {}}, "notes": ["with one cell, the barrier is that of the arrangement found, and another search could give a different one", "on this polar face the barrier is rough, as the potential's slope in the semiconductor's middle is followed in a straight line to the face", "every interface is clean and at 0 K; the search lets the outer 3 to 4 Å of each crystal mix, which for a reactive metal can take up most or all of the contact, as that may be only 11 Å thick", "the search is short and can miss the lowest arrangement, and the barriers have no image lowering or band bending", "the k-mesh is shifted to leave out the zone's centre, so states at a band's very edge aren't sampled; a negative barrier means that the Fermi level lies in the band, and its size is rough", "VASP supplied the band edges' small steps from the k-mesh to the true extrema, and the spin–orbit shift", "the search could add or remove outer atoms, so the element that meets the contact needn't be the one that usually ends this face"], "electron_barrier_eV": 1.56, "hole_barrier_eV": 1.58, "hse06_band_gap_eV": 3.14, "interface_energy_J_per_m2": 1.44, "interface_energy_with_no_reservoir_J_per_m2": 1.87, "values_are": "means over the cells", "cells_without_a_result": 0, "barrier_standard_error_eV": 0.27, "barrier_standard_error_is": "from the 0.27 eV by which such a contact's cells usually scatter", "chemical_potentials_against_the_elements_eV": {"Si": -0.36, "C": -0.36, "V": -0.15, "Sn": -0.08}, "cells": [{"contact_face": "(001)", "contact_strains_percent": [-2.0, -3.2], "area_angstrom2": 24.6, "formula": "C24Si27Sn11V7", "electron_barrier_eV": 1.56, "hole_barrier_eV": 1.58, "interface_energy_J_per_m2": 1.44, "rough_electron_barrier_at_the_opposite_face_eV": 1.29, "k_mesh": [6, 6, 1], "largest_force_eV_per_angstrom": 0.069, "relaxation_settled": true, "thickest_mixed_layer_angstrom": 0.0, "contact_atoms": 18, "contact_atoms_over_3.6_angstrom_from_the_semiconductors": 12, "structure_from_the_learned_potential": {"lattice_angstrom": [[4.614, 2.664, 0.0], [-4.614, 2.664, 0.0], [-2.303, 0.431, 36.297]], "species": ["Sn", "V", "V", "Sn", "Sn", "Sn", "Si", "Si", "Si", "C", "C", "C", "Si", "Si", "Si", "C", "C", "C", "Si", "Si", "Si", "C", "C", "C", "Si", "Si", "Si", "C", "C", "C", "Si", "Si", "Si", "C", "C", "C", "Si", "Si", "Si", "C", "C", "C", "Si", "Si", "Si", "C", "C", "C", "Si", "Si", "Si", "C", "C", "C", "Si", "Si", "Si", "V", "V", "V", "Sn", "Sn", "Sn", "Sn", "V", "V", "Sn", "Sn", "Sn"], "cartesian_positions_angstrom": [[0.763, 1.342, -16.08], [0.766, 4.007, -15.203], [3.065, 2.68, -15.175], [-1.544, 2.679, -14.356], [0.022, 0.07, -12.928], [1.499, 2.627, -12.926], [-1.539, 2.668, -10.478], [-0.003, 5.323, -10.347], [1.544, 2.675, -10.346], [-3.068, 3.551, -9.775], [-1.535, 0.904, -9.764], [-0.009, 3.546, -9.765], [-3.07, 3.551, -7.872], [-0.006, 3.549, -7.867], [-1.536, 0.898, -7.866], [-1.538, 4.444, -7.257], [0.004, 1.776, -7.255], [1.536, 4.441, -7.257], [0.002, 1.777, -5.351], [1.537, 4.441, -5.352], [-1.538, 4.442, -5.352], [1.538, 0.889, -4.725], [-1.538, 0.89, -4.726], [-0.0, 3.553, -4.726], [1.538, 0.888, -2.832], [-1.538, 0.888, -2.832], [0.0, 3.552, -2.832], [-1.538, 2.664, -2.209], [0.0, 0.0, -2.209], [1.538, 2.664, -2.209], [-1.538, 2.664, -0.315], [0.0, 0.0, -0.315], [1.538, 2.664, -0.315], [1.538, 0.888, 0.315], [-1.538, 0.888, 0.315], [0.0, 3.552, 0.315], [1.538, 0.888, 2.203], [-1.538, 0.888, 2.203], [0.0, 3.552, 2.203], [0.0, 1.776, 2.826], [1.538, 4.44, 2.826], [-1.538, 4.44, 2.826], [0.0, 1.775, 4.719], [1.538, 4.439, 4.719], [-1.538, 4.439, 4.725], [1.534, 0.885, 5.356], [-1.538, 0.891, 5.355], [0.003, 3.548, 5.356], [-1.539, 0.893, 7.244], [0.005, 3.545, 7.245], [1.532, 0.881, 7.246], [1.545, 2.657, 7.86], [4.605, 2.657, 7.86], [-1.539, 2.669, 7.867], [1.852, 2.483, 9.726], [4.304, 2.483, 9.726], [-1.534, 3.022, 9.736], [0.626, 3.186, 11.561], [0.913, 0.531, 11.561], [-1.542, 1.627, 11.6], [3.079, 1.777, 12.618], [-3.078, 1.773, 13.988], [0.001, 1.772, 13.988], [3.075, 1.78, 15.573], [0.765, 3.11, 16.345], [0.768, 0.446, 16.379], [-1.539, 1.778, 17.185], [0.006, 4.436, 18.731], [1.528, 1.782, 18.734]]}, "structure_relaxed_in_r2scan": {"lattice_angstrom": [[4.614, 2.664, 0.0], [-4.614, 2.664, 0.0], [-2.258, 0.419, 36.394]], "species": ["Sn", "V", "V", "Sn", "Sn", "Sn", "Si", "Si", "Si", "C", "C", "C", "Si", "Si", "Si", "C", "C", "C", "Si", "Si", "Si", "C", "C", "C", "Si", "Si", "Si", "C", "C", "C", "Si", "Si", "Si", "C", "C", "C", "Si", "Si", "Si", "C", "C", "C", "Si", "Si", "Si", "C", "C", "C", "Si", "Si", "Si", "C", "C", "C", "Si", "Si", "Si", "V", "V", "V", "Sn", "Sn", "Sn", "Sn", "V", "V", "Sn", "Sn", "Sn"], "cartesian_positions_angstrom": [[0.714, 1.37, -16.064], [0.702, 4.03, -15.254], [3.023, 2.709, -15.211], [-1.606, 2.706, -14.354], [-0.016, 0.072, -12.945], [1.462, 2.649, -12.946], [-1.537, 2.663, -10.466], [-0.013, 5.318, -10.354], [1.542, 2.678, -10.353], [-3.079, 3.551, -9.782], [-1.535, 0.897, -9.755], [-0.005, 3.544, -9.758], [-3.069, 3.547, -7.877], [-0.002, 3.544, -7.866], [-1.533, 0.892, -7.865], [-1.536, 4.438, -7.25], [0.006, 1.772, -7.246], [1.539, 4.438, -7.249], [0.002, 1.774, -5.351], [1.539, 4.44, -5.352], [-1.538, 4.438, -5.352], [1.539, 0.887, -4.722], [-1.537, 0.887, -4.723], [0.001, 3.551, -4.723], [1.538, 0.888, -2.832], [-1.538, 0.888, -2.832], [0.0, 3.552, -2.832], [-1.538, 2.664, -2.209], [0.0, 0.0, -2.209], [1.538, 2.664, -2.209], [-1.538, 2.664, -0.315], [0.0, 0.0, -0.315], [1.538, 2.664, -0.315], [1.538, 0.888, 0.315], [-1.538, 0.888, 0.315], [0.0, 3.552, 0.315], [1.538, 0.888, 2.203], [-1.538, 0.888, 2.203], [0.0, 3.552, 2.203], [0.0, 1.776, 2.826], [1.538, 4.44, 2.826], [-1.538, 4.44, 2.826], [0.001, 1.776, 4.719], [1.538, 4.439, 4.719], [-1.537, 4.44, 4.726], [1.534, 0.885, 5.355], [-1.537, 0.894, 5.354], [0.004, 3.548, 5.355], [-1.537, 0.894, 7.245], [0.006, 3.547, 7.247], [1.534, 0.882, 7.247], [1.548, 2.657, 7.859], [4.605, 2.658, 7.863], [-1.537, 2.671, 7.873], [1.841, 2.494, 9.73], [4.308, 2.492, 9.734], [-1.538, 3.023, 9.746], [0.593, 3.196, 11.539], [0.926, 0.524, 11.562], [-1.536, 1.651, 11.62], [3.07, 1.788, 12.642], [-3.078, 1.787, 14.003], [-0.006, 1.792, 14.005], [3.07, 1.793, 15.563], [0.764, 3.121, 16.39], [0.765, 0.452, 16.443], [-1.541, 1.789, 17.205], [0.001, 4.443, 18.781], [1.529, 1.797, 18.777]]}}], "notes_on_the_results": {"notes": ["the search could add or remove atoms at the chemical potentials given, as if from a reservoir, and the interface energy includes what that gained; had the two crystals been their only source, with pure elements left over, the same cells would give 1.87 J/m², or less if those elements reacted in turn"]}, "run_times": ["structure search with the learned potential PET-MAD (69 atoms): 498 s on 16 vCPUs (AMD EPYC).", "r²SCAN relaxation in our DFT code (69 atoms): 80 s on 16 vCPUs (AMD EPYC).", "r²SCAN single point in our DFT code (69 atoms): 255 s on 16 vCPUs (AMD EPYC)."]}